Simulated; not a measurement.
{"material": "BaSnO₃/LaLuO₃ on BaSnO₃(001)", "family": "junctions of perovskite oxides", "design": {"substrate": "BaSnO3", "face": "001", "first": "BaSnO3", "second": "LaLuO3"}, "junction": "BaSnO₃/LaLuO₃ on BaSnO₃(001)", "structure": "perovskite", "substrate": "BaSnO₃", "face": "(001)", "method": {"program": "dft", "version": "0.2.0 for most permittivities and relaxations of superlattices", "settings": "PAW at 520 eV. Each layer is relaxed in r²SCAN as a strained bulk crystal. Its band edges are those of a dielectric-dependent hybrid, which is PBE0 with its share of exact exchange set once to the inverse of the layer's electronic permittivity in r²SCAN. r²SCAN adds the shifts from a finer k-mesh and from spin–orbit coupling. The potentials at the atoms of an r²SCAN superlattice line up the two layers, whose middles are held while the interfaces relax, and the barriers are the mean of its two interfaces'."}, "check_against_measurements": {"summary": "The barrier for holes was compared with five measured junctions (Schafranek et al., 2011; Treske et al., 2015; Baniecki et al., 2017; Kim et al., 2019; Hoffmann et al., 2026), which are too few for a verdict. Two of the five are photoemission values that their authors think 0.3 and 0.4 eV too small, and two more junctions were left out since laboratories disagree. Its mean error was 0.58 eV in a value, more than the measured values' mean size of 0.34 eV, and 0.43 eV in a change between two junctions, which beats predicting no change (0.73 eV) only through one of the five. Two barriers calculated as 1.1 eV were measured as 0.16 and 0.30 eV, and one calculated as −0.54 eV as 0.15 eV. HSE06, which hadn't been chosen beforehand, did better on the same five, with 0.37 eV in a value and 0.16 eV in a change. The barrier for electrons did worse than predicting no change, with a mean error of 1.2 eV on six junctions, whose values were derived from valence offsets and gaps, or from tunnelling fits that their authors call underestimates (Kim et al., 2017 and 2019; Cho et al., 2021). Alloys and the gaps are unchecked.", "properties": {"barrier for holes": {"bar": "missed, with too few cases, an error in a change of 0.43 eV, against a bar of 0.35 and 0.73 for predicting no change, and an error in a value of 0.58 eV, against a bar of 0.17", "least_change_taken_as_resolved": "0.75 eV"}}, "failed": {"barrier for electrons": "an error in a change of 0.83 eV, against a bar of 0.13 and 0.27 for predicting no change"}}, "warnings": "An alloy is one small ordered cell, the interfaces are undoped, and the atoms don't vibrate. Whether a layer could be grown, or would relax its strain, separate or take another structure, is untested. Each bulk layer keeps a centre of inversion, so a ferroelectric is calculated unpolarised. The superlattice's free planes can polarise. In five junctions with a titanate, barring their moves in the plane changed the r²SCAN line-up by up to 0.05 eV. Relaxed in the DFT code's r²SCAN, eleven alloys' lattice constants lay from 0.1% below to 0.8% above the interpolated ones, so an alloy's strains can be out by that much. Two B cations in equal amounts are in rock-salt order, whose gap may be far from a random alloy's. The layers share an AO plane at one interface and a BO₂ plane at the other, and the barriers are the mean of the two. Those planes leave no charge even where the cations' valences differ, so any electron gas is left out.", "definitions": "The barrier for electrons is the second layer's conduction edge less the first's, and that for holes is the first's valence edge less the second's. Of the four methods, the last is the result, and the only one that the check against measurements speaks of. The substrate only sets the lattice in the plane. Strain is positive under tension, against a lattice that in an alloy is interpolated linearly between calculated ones.", "barriers_from_the_first_layer_into_the_second_eV": {"r²SCAN": {"electrons": 3.869, "holes": -0.85}, "HSE06": {"electrons": 4.444, "holes": -0.658}, "dielectric-dependent hybrid": {"electrons": 4.455, "holes": -0.671}, "that hybrid with spin–orbit coupling": {"electrons": 4.456, "holes": -0.879}}, "calculated_alignment": "staggered (type II)", "layers": [{"material": "BaSnO₃", "is_an_ordered_model_of_an_alloy": false, "strains_along_the_cell_vectors_in_the_plane_percent": [0.0, 0.0], "principal_strains_in_the_plane_percent": [0.0, 0.0], "strain_along_the_growth_percent": 0.01, "mean_bonds_A": {"Sn–O": 2.066}, "mean_B_O_B_angles_degrees": {"in the plane": 180.0, "across the plane": 180.0}, "electronic_permittivity_r2scan": 4.35, "share_of_exact_exchange": 0.23, "orbitals_of_the_edges_r2scan": {"valence": {"O 2p": 1.0}, "conduction": {"O 2s": 0.264, "Sn 5s": 0.685, "Ba 5s": 0.006, "Ba 6s": 0.045}}, "gap_eV": {"r²SCAN": 1.566, "HSE06": 2.514, "dielectric-dependent hybrid": 3.029, "that hybrid with spin–orbit coupling": 3.031}, "structure_before_relaxing_A": {"symbols": ["O", "O", "O", "O", "O", "O", "O", "O", "O", "O", "O", "O", "Sn", "Sn", "Sn", "Sn", "Ba", "Ba", "Ba", "Ba"], "cell": [[5.842, 0.0, 0.0], [0.0, 5.842, 0.0], [0.0, 0.0, 8.262]], "positions": [[1.31445, 1.60655, -0.206546], [4.23545, 1.31445, 0.206546], [1.60655, 4.52755, -0.206546], [4.52755, 4.23545, 0.206546], [0.292106, 0.0, 2.0655], [2.628894, 2.921, 2.0655], [1.31445, 1.60655, 4.337546], [4.23545, 1.31445, 3.924454], [1.60655, 4.52755, 4.337546], [4.52755, 4.23545, 3.924454], [-0.292106, 0.0, 6.1965], [3.213106, 2.921, 6.1965], [0.0, 0.0, 0.0], [2.921, 2.921, 0.0], [0.0, 0.0, 4.131], [2.921, 2.921, 4.131], [2.921, 0.0, 2.0655], [0.0, 2.921, 2.0655], [2.921, 0.0, 6.1965], [0.0, 2.921, 6.1965]]}, "structure_after_relaxing_A": {"symbols": ["O", "O", "O", "O", "O", "O", "O", "O", "O", "O", "O", "O", "Sn", "Sn", "Sn", "Sn", "Ba", "Ba", "Ba", "Ba"], "cell": [[5.842, 0.0, 0.0], [0.0, 5.842, 0.0], [0.0, 0.0, 8.262715]], "positions": [[1.460458, 1.460565, 8.26254], [4.381458, 1.460435, 0.000175], [1.460542, 4.381565, 8.26254], [4.381542, 4.381435, 0.000175], [0.000294, 3.1e-05, 2.065679], [2.920706, 2.921031, 2.065679], [1.460458, 1.460565, 4.131533], [4.381458, 1.460435, 4.131183], [1.460542, 4.381565, 4.131533], [4.381542, 4.381435, 4.131183], [5.841706, -3.1e-05, 6.197037], [2.921294, 2.920969, 6.197037], [0.0, 0.0, 0.0], [2.921, 2.921, 0.0], [0.0, 0.0, 4.131358], [2.921, 2.921, 4.131358], [2.921014, 0.000143, 2.065679], [-1.4e-05, 2.921143, 2.065679], [2.920986, -0.000143, 6.197037], [1.4e-05, 2.920857, 6.197037]]}}, {"material": "LaLuO₃", "is_an_ordered_model_of_an_alloy": false, "strains_along_the_cell_vectors_in_the_plane_percent": [-1.23, -1.23], "principal_strains_in_the_plane_percent": [-1.23, -1.23], "strain_along_the_growth_percent": 1.19, "mean_bonds_A": {"Lu–O": 2.201}, "warning": "The spin–orbit shift of a valence edge with Lu 4f in it is r²SCAN's, and is too large. In LaLuO₃ the DFT code gives 0.21 eV in r²SCAN, and 0.04 eV in the hybrid itself.", "mean_B_O_B_angles_degrees": {"in the plane": 142.5, "across the plane": 141.6}, "electronic_permittivity_r2scan": 4.37, "share_of_exact_exchange": 0.229, "orbitals_of_the_edges_r2scan": {"valence": {"O 2p": 0.665, "Lu 5p": 0.006, "Lu 4f": 0.29, "La 5p": 0.005, "La 5d": 0.025, "La 4f": 0.008}, "conduction": {"O 2p": 0.018, "Lu 5d": 0.311, "La 5d": 0.125, "La 4f": 0.546}}, "gap_eV": {"r²SCAN": 4.585, "HSE06": 6.299, "dielectric-dependent hybrid": 6.814, "that hybrid with spin–orbit coupling": 6.608}, "structure_before_relaxing_A": {"symbols": ["O", "O", "O", "O", "O", "O", "O", "O", "O", "O", "O", "O", "Lu", "Lu", "Lu", "Lu", "La", "La", "La", "La"], "cell": [[5.842, 0.0, 0.0], [0.0, 5.842, 0.0], [0.0, 0.0, 8.42756]], "positions": [[1.31445, 1.60655, -0.210691], [4.23545, 1.31445, 0.210691], [1.60655, 4.52755, -0.210691], [4.52755, 4.23545, 0.210691], [0.292097, 0.0, 2.10689], [2.628903, 2.921, 2.10689], [1.31445, 1.60655, 4.424471], [4.23545, 1.31445, 4.003089], [1.60655, 4.52755, 4.424471], [4.52755, 4.23545, 4.003089], [-0.292097, 0.0, 6.32067], [3.213097, 2.921, 6.32067], [0.0, 0.0, 0.0], [2.921, 2.921, 0.0], [0.0, 0.0, 4.21378], [2.921, 2.921, 4.21378], [2.921, 0.0, 2.10689], [0.0, 2.921, 2.10689], [2.921, 0.0, 6.32067], [0.0, 2.921, 6.32067]]}, "structure_after_relaxing_A": {"symbols": ["O", "O", "O", "O", "O", "O", "O", "O", "O", "O", "O", "O", "Lu", "Lu", "Lu", "Lu", "La", "La", "La", "La"], "cell": [[5.842, 0.0, 0.0], [0.0, 5.842, 0.0], [0.0, 0.0, 8.464541]], "positions": [[1.153194, 1.770396, 7.916285], [4.074194, 1.150604, 0.548256], [1.767806, 4.691396, 7.916285], [4.688806, 4.071604, 0.548256], [0.687268, 0.267936, 2.116135], [2.233732, 3.188936, 2.116135], [1.153194, 1.770396, 4.780526], [4.074194, 1.150604, 3.684014], [1.767806, 4.691396, 4.780526], [4.688806, 4.071604, 3.684014], [5.154732, -0.267936, 6.348405], [3.608268, 2.653064, 6.348405], [0.0, 0.0, -0.0], [2.921, 2.921, -0.0], [-0.0, 0.0, 4.23227], [2.921, 2.921, 4.23227], [3.003494, -0.259789, 2.116135], [-0.082494, 2.661211, 2.116135], [2.838506, 0.259789, 6.348405], [0.082494, 3.180789, 6.348405]]}}], "superlattice": {"thicknesses_A": {"BaSnO₃": 22.7, "LaLuO₃": 27.5}, "atoms_held": [1, 3, 6, 8, 11, 14, 17, 20, 23, 26, 29, 31, 34, 36, 39, 42, 45, 48, 51, 53, 56, 59, 63, 66, 70, 73, 76, 79, 82, 85, 89, 92, 95, 98, 102, 105, 108, 111, 115, 118], "structure_before_relaxing_A": {"symbols": ["O", "O", "O", "O", "O", "O", "O", "O", "O", "O", "O", "O", "O", "O", "O", "O", "O", "O", "O", "O", "O", "O", "O", "O", "O", "O", "O", "O", "O", "O", "O", "O", "O", "Sn", "Sn", "Sn", "Sn", "Sn", "Sn", "Sn", "Sn", "Sn", "Sn", "Sn", "Ba", "Ba", "Ba", "Ba", "Ba", "Ba", "Ba", "Ba", "Ba", "Ba", "Ba", "O", "O", "O", "O", "O", "O", "O", "O", "O", "O", "O", "O", "O", "O", "O", "O", "O", "O", "O", "O", "O", "O", "O", "O", "O", "O", "O", "O", "O", "O", "O", "O", "O", "O", "O", "O", "O", "O", "O", "Lu", "Lu", "Lu", "Lu", "Lu", "Lu", "Lu", "Lu", "Lu", "Lu", "Lu", "Lu", "Lu", "La", "La", "La", "La", "La", "La", "La", "La", "La", "La", "La", "La", "La"], "cell": [[5.842, 0.0, 0.0], [0.0, 5.842, 0.0], [0.0, 0.0, 50.232224]], "positions": [[1.460458, 1.460565, 50.232049], [1.460458, 1.460565, 8.26254], [1.460458, 1.460565, 16.525255], [4.381458, 1.460435, 8.26289], [4.381458, 1.460435, 16.525605], [1.460542, 4.381565, 50.232049], [1.460542, 4.381565, 8.26254], [1.460542, 4.381565, 16.525255], [4.381542, 4.381435, 8.26289], [4.381542, 4.381435, 16.525605], [0.000294, 3.1e-05, 2.065679], [0.000294, 3.1e-05, 10.328394], [0.000294, 3.1e-05, 18.591109], [2.920706, 2.921031, 2.065679], [2.920706, 2.921031, 10.328394], [2.920706, 2.921031, 18.591109], [1.460458, 1.460565, 4.131533], [1.460458, 1.460565, 12.394248], [1.460458, 1.460565, 20.656963], [4.381458, 1.460435, 4.131183], [4.381458, 1.460435, 12.393898], [4.381458, 1.460435, 20.656613], [1.460542, 4.381565, 4.131533], [1.460542, 4.381565, 12.394248], [1.460542, 4.381565, 20.656963], [4.381542, 4.381435, 4.131183], [4.381542, 4.381435, 12.393898], [4.381542, 4.381435, 20.656613], [5.841706, 5.841969, 6.197037], [5.841706, 5.841969, 14.459752], [2.921294, 2.920969, 6.197037], [2.921294, 2.920969, 14.459752], [2.921294, 2.920969, 22.722467], [-0.0, 0.0, -0.0], [-0.0, 0.0, 8.262715], [-0.0, 0.0, 16.52543], [2.921, 2.921, 8.262715], [2.921, 2.921, 16.52543], [-0.0, 0.0, 4.131358], [-0.0, 0.0, 12.394073], [-0.0, 0.0, 20.656788], [2.921, 2.921, 4.131358], [2.921, 2.921, 12.394073], [2.921, 2.921, 20.656788], [2.921014, 0.000143, 2.065679], [2.921014, 0.000143, 10.328394], [2.921014, 0.000143, 18.591109], [5.841986, 2.921143, 2.065679], [5.841986, 2.921143, 10.328394], [5.841986, 2.921143, 18.591109], [2.920986, 5.841857, 6.197037], [2.920986, 5.841857, 14.459752], [1.4e-05, 2.920857, 6.197037], [1.4e-05, 2.920857, 14.459752], [1.4e-05, 2.920857, 22.722467], [1.153194, 1.770396, 24.290346], [1.153194, 1.770396, 32.754887], [1.153194, 1.770396, 41.219428], [4.074194, 1.150604, 25.386858], [4.074194, 1.150604, 33.851399], [4.074194, 1.150604, 42.31594], [4.074194, 1.150604, 0.548256], [1.767806, 4.691396, 24.290346], [1.767806, 4.691396, 32.754887], [1.767806, 4.691396, 41.219428], [4.688806, 4.071604, 25.386858], [4.688806, 4.071604, 33.851399], [4.688806, 4.071604, 42.31594], [4.688806, 4.071604, 0.548256], [0.687268, 0.267936, 26.954737], [0.687268, 0.267936, 35.419278], [0.687268, 0.267936, 43.883819], [2.233732, 3.188936, 26.954737], [2.233732, 3.188936, 35.419278], [2.233732, 3.188936, 43.883819], [1.153194, 1.770396, 29.619128], [1.153194, 1.770396, 38.083669], [1.153194, 1.770396, 46.54821], [4.074194, 1.150604, 28.522616], [4.074194, 1.150604, 36.987157], [4.074194, 1.150604, 45.451698], [1.767806, 4.691396, 29.619128], [1.767806, 4.691396, 38.083669], [1.767806, 4.691396, 46.54821], [4.688806, 4.071604, 28.522616], [4.688806, 4.071604, 36.987157], [4.688806, 4.071604, 45.451698], [5.154732, 5.574064, 22.722466], [5.154732, 5.574064, 31.187007], [5.154732, 5.574064, 39.651548], [5.154732, 5.574064, 48.116089], [3.608268, 2.653064, 31.187007], [3.608268, 2.653064, 39.651548], [3.608268, 2.653064, 48.116089], [-0.0, -0.0, 24.838602], [-0.0, -0.0, 33.303143], [-0.0, -0.0, 41.767684], [2.921, 2.921, 24.838602], [2.921, 2.921, 33.303143], [2.921, 2.921, 41.767684], [2.921, 2.921, 0.0], [-0.0, -0.0, 29.070872], [-0.0, -0.0, 37.535413], [-0.0, -0.0, 45.999954], [2.921, 2.921, 29.070872], [2.921, 2.921, 37.535413], [2.921, 2.921, 45.999954], [3.003494, 5.582211, 26.954737], [3.003494, 5.582211, 35.419278], [3.003494, 5.582211, 43.883819], [5.759506, 2.661211, 26.954737], [5.759506, 2.661211, 35.419278], [5.759506, 2.661211, 43.883819], [2.838506, 0.259789, 22.722466], [2.838506, 0.259789, 31.187007], [2.838506, 0.259789, 39.651548], [2.838506, 0.259789, 48.116089], [0.082494, 3.180789, 31.187007], [0.082494, 3.180789, 39.651548], [0.082494, 3.180789, 48.116089]]}, "structure_after_relaxing_A": {"symbols": ["O", "O", "O", "O", "O", "O", "O", "O", "O", "O", "O", "O", "O", "O", "O", "O", "O", "O", "O", "O", "O", "O", "O", "O", "O", "O", "O", "O", "O", "O", "O", "O", "O", "Sn", "Sn", "Sn", "Sn", "Sn", "Sn", "Sn", "Sn", "Sn", "Sn", "Sn", "Ba", "Ba", "Ba", "Ba", "Ba", "Ba", "Ba", "Ba", "Ba", "Ba", "Ba", "O", "O", "O", "O", "O", "O", "O", "O", "O", "O", "O", "O", "O", "O", "O", "O", "O", "O", "O", "O", "O", "O", "O", "O", "O", "O", "O", "O", "O", "O", "O", "O", "O", "O", "O", "O", "O", "O", "O", "Lu", "Lu", "Lu", "Lu", "Lu", "Lu", "Lu", "Lu", "Lu", "Lu", "Lu", "Lu", "Lu", "La", "La", "La", "La", "La", "La", "La", "La", "La", "La", "La", "La", "La"], "cell": [[5.842, 0.0, 0.0], [0.0, 5.842, 0.0], [0.0, 0.0, 50.232224]], "positions": [[1.170862, 1.634257, 49.770293], [1.460458, 1.460565, 8.26254], [1.439872, 1.476675, 16.510579], [4.381458, 1.460435, 8.26289], [4.368979, 1.45486, 16.579668], [1.611428, 4.662148, 49.763578], [1.460542, 4.381565, 8.26254], [1.467789, 4.394758, 16.470774], [4.381542, 4.381435, 8.26289], [4.38869, 4.369449, 16.556282], [0.18658, 0.020801, 2.031369], [0.000294, 3.1e-05, 10.328394], [0.100743, -0.055528, 18.594712], [2.770206, 2.927802, 2.11372], [2.920706, 2.921031, 10.328394], [2.792749, 2.960275, 18.59544], [1.488114, 1.415809, 4.220437], [1.460458, 1.460565, 12.394248], [1.539364, 1.365032, 20.789871], [4.4053, 1.460097, 4.076796], [4.381458, 1.460435, 12.393898], [4.431041, 1.518214, 20.449054], [1.428386, 4.34755, 4.217347], [1.460542, 4.381565, 12.394248], [1.453368, 4.387278, 20.85523], [4.375644, 4.390791, 4.074451], [4.381542, 4.381435, 12.393898], [4.270595, 4.478766, 20.619928], [5.796314, 5.837997, 6.204912], [5.841706, 5.841969, 14.459752], [2.96849, 2.91866, 6.199767], [2.921294, 2.920969, 14.459752], [3.12571, 2.663878, 22.66406], [-0.058439, 0.009403, -0.082111], [0.0, 0.0, 8.262715], [0.003626, -0.002231, 16.524716], [2.921, 2.921, 8.262715], [2.906562, 2.92603, 16.524178], [0.017695, -0.011436, 4.127717], [0.0, 0.0, 12.394073], [-0.022057, 0.010586, 20.660491], [2.908668, 2.90991, 4.138818], [2.921, 2.921, 12.394073], [2.928307, 2.926991, 20.657989], [2.932915, -0.028785, 2.122672], [2.921014, 0.000143, 10.328394], [2.91363, 0.007957, 18.584791], [5.833689, 2.881954, 2.113808], [5.841986, 2.921143, 10.328394], [5.831247, 2.929833, 18.570096], [2.926672, 5.835034, 6.203134], [2.920986, 5.841857, 14.459752], [-0.002793, 2.914197, 6.201867], [1.4e-05, 2.920857, 14.459752], [0.001831, 2.975199, 22.734494], [1.034049, 1.888386, 24.718717], [1.153194, 1.770396, 32.754887], [1.155901, 1.773677, 41.217459], [4.031721, 1.088931, 25.132575], [4.074194, 1.150604, 33.851399], [4.08682, 1.174823, 42.330686], [4.123935, 1.134353, 0.105783], [1.946174, 4.837227, 24.326423], [1.767806, 4.691396, 32.754887], [1.760798, 4.694835, 41.21556], [4.697866, 4.071748, 25.335787], [4.688806, 4.071604, 33.851399], [4.670251, 4.09791, 42.338768], [4.712728, 4.130992, 0.091914], [0.687896, 0.195773, 26.972474], [0.687268, 0.267936, 35.419278], [0.698901, 0.284561, 43.874693], [2.281378, 3.234299, 26.969469], [2.233732, 3.188936, 35.419278], [2.217074, 3.204155, 43.869576], [1.184476, 1.761886, 29.609573], [1.153194, 1.770396, 38.083669], [1.126631, 1.801115, 46.552014], [4.10757, 1.177605, 28.445729], [4.074194, 1.150604, 36.987157], [4.073011, 1.153265, 45.462887], [1.755185, 4.66952, 29.656574], [1.767806, 4.691396, 38.083669], [1.808523, 4.736565, 46.530888], [4.694904, 4.091259, 28.504793], [4.688806, 4.071604, 36.987157], [4.705207, 4.065481, 45.497956], [5.461827, 5.889445, 22.672318], [5.149455, 5.578049, 31.188981], [5.154732, 5.574064, 39.651548], [5.257817, 5.656296, 48.095024], [3.626306, 2.647636, 31.187743], [3.608268, 2.653064, 39.651548], [3.514423, 2.692521, 48.061353], [0.087931, -0.024537, 24.872543], [0.0, 0.0, 33.303143], [0.000353, 0.008374, 41.762661], [2.87918, 2.911795, 24.875868], [2.921, 2.921, 33.303143], [2.916539, 2.929615, 41.762443], [2.951692, 2.9503, -0.043607], [0.006298, -0.000406, 29.06862], [0.0, 0.0, 37.535413], [0.031104, 0.008943, 45.975723], [2.955, 2.934655, 29.071768], [2.921, 2.921, 37.535413], [2.885771, 2.930063, 45.973212], [3.047134, 5.59438, 26.88429], [3.003494, 5.582211, 35.419278], [3.011716, 5.593186, 43.88606], [5.821164, 2.66236, 26.921463], [5.759506, 2.661211, 35.419278], [5.742489, 2.669655, 43.887656], [3.001423, 0.143661, 22.693817], [2.835037, 0.259669, 31.186936], [2.838506, 0.259789, 39.651548], [2.863348, 0.263893, 48.135392], [0.104051, 3.184675, 31.172261], [0.082494, 3.180789, 39.651548], [-0.001413, 3.158851, 48.134085]]}}, "run_times": ["r²SCAN relaxation of a strained layer in the DFT code, 4 runs (20 atoms): 31 to 85 s each on 16 vCPUs (AMD EPYC, Intel Xeon).", "r²SCAN bands and permittivity of a strained layer in the DFT code, 2 runs (20 atoms): 57 to 155 s each on 16 vCPUs (AMD EPYC).", "r²SCAN, HSE06, dielectric-dependent hybrid and spin–orbit levels of a strained layer in the DFT code, 2 runs (20 atoms): 113 to 380 s each on 16 vCPUs (AMD EPYC, Intel Xeon).", "r²SCAN relaxation of the superlattice (120 atoms): 578 s on 16 vCPUs (Intel Xeon)."]}